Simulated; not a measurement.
{"formula": "Hg2Sn3S8", "space_group": "C2/m", "property": "effective masses", "method": {"name": "r²SCAN+rVV10 without spin–orbit coupling or phonons, as the bare bands' conductivity masses, averaged over each edge's carriers at 300 K", "program": "The DFT code and BoltzTraP2 26.3.1", "known_error": "In our tests against HSE06 with spin–orbit coupling, r²SCAN's mean masses were 8% off for the electrons of 12 semiconductors and 13% off for the holes of nine, which were mostly too light."}, "notes": ["The layers lie in the bc plane.", "A carrier's mass is the harmonic mean over directions.", "The distance to the next band is the least at one k-point, among the states within 0.1 eV of the edge.", "Coordinates of k are in the reciprocal axes of the conventional cell.", "The remaining notes are on the crystal's structure and ground state.", "Without spin–orbit coupling, a narrow gap in r²SCAN+rVV10 of a compound of Sb, Te, Hg or Tl can be too wide as well as too narrow."], "values": {"electron_mass_mₑ": 0.15, "electron_masses_by_direction_mₑ": {"at 13° from the normal to the bc plane": 0.16, "across that direction": 0.14}, "electron_mass_within_layers_mₑ": 0.14, "electron_density_of_states_mass_mₑ": 0.14, "effective_density_of_conduction_states_at_300_K_per_cm3": 1.3e+18, "conduction_bottom_at": "Γ", "distance_to_the_next_conduction_band_eV": 0.55, "hole_mass_mₑ": 0.78, "hole_masses_by_direction_mₑ": {"along b": 0.36, "at 6° from the normal to the ab plane": 1.4, "at 6° from a": 3.2}, "hole_mass_within_layers_mₑ": 0.58, "hole_density_of_states_mass_mₑ": 1.8, "effective_density_of_valence_states_at_300_K_per_cm3": 5.9e+19, "valence_top_at": "near k = (0.61, 0, 0.14)", "distance_to_the_next_valence_band_eV": 0.12}, "structure": {"cell": {"a": 12.997, "b": 7.586, "c": 6.511, "beta": 110.62}, "sites": [["Hg", "4i", 0.3652, 0, 0.9049], ["Sn", "2a", 0, 0, 0], ["Sn", "4h", 0, 0.2539, 0.5], ["S", "4i", 0.1179, 0, 0.7526], ["S", "4i", 0.3713, 0, 0.2889], ["S", "8j", 0.124, 0.2192, 0.2745]], "relaxed_in": "r²SCAN+rVV10", "starting_structure": "a calculated one from the Alexandria database"}, "ground_state": {"method": "r²SCAN+rVV10", "program": "dft", "energy_above_hull_meV_per_atom": 29, "magnetic_order": "none"}, "run_times": {"this_property": ["r²SCAN+rVV10 single point with band energies, 6 runs (13 atoms, 32 k-points): from 8 s (bands at 258 k-points) to 56 s (bands at 320 k-points) on 16 vCPUs, summing to 2.0 min.", "r²SCAN+rVV10 single point with band energies (13 atoms, 32 k-points, bands at 1 k-point): 14 s on 4 vCPUs (Intel Xeon).", "BoltzTraP2, band interpolation and Boltzmann transport (13 atoms, 6 bands, 823 irreducible k-points): 22 s on 4 vCPUs (AMD EPYC).", "Together these used 35 vCPU-minutes."]}}